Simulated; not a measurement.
{"step": "RuCl2(CO)3* → RuCl(CO)3* + Cl*", "covered_by": "NH*, 8 in the cell, or 7.9 a nm²", "face": "Ru(0001)", "about": "Part of a network of reactions for the thermal atomic layer deposition of Ru on itself. The slab was cut from the crystal at rev-vdW-DF2's lattice (a = 2.711, c = 4.276 Å), and is 6.4 Å thick, with its lowest 50% of atoms held. In rev-vdW-DF2's tests of this slab with Cl, CO and an adatom, a finer k-mesh than the energies' moved an energy of adsorption by up to 0.01 eV (0.5%), a wider cell (where the site was the same) by 0.01 eV (0.6%), and more held layers by 0.07 eV (3.3%), where the percentages are of those energies' mean size.", "method": "Plane-wave PAW DFT in our DFT code. rev-vdW-DF2 made the structures and vibrations, from starts that learned potentials proposed, and r²SCAN+rVV10, optB88-vdW and RPBE are single points on those structures. optB88-vdW is close kin to rev-vdW-DF2, so their agreement shows little. RPBE has no dispersion, so it binds large fragments too weakly, to the slab and to each other. A star marks what is adsorbed. Energies are electronic, with no zero-point energy unless they say so. PET-MAD ran with D3 dispersion. The slab is Ru64, with its lowest 32 atoms held, in a cell of 1.02 nm² by 25 Å, with a dipole correction. Its k-mesh is 2×2 shifted for structures and 3×3 shifted for energies, which are extrapolated from a Gaussian smearing of 0.2 eV. Each energy had a search for lower electronic states. rev-vdW-DF2's also tested for a magnet, and the other methods have spin only where it found one. In a bond or a structure the slab's atoms are marked (s) and the layer's (l), and z is from the slab's highest atom under the layer alone. Atoms count as bonded within 1.22 times the sum of their covalent radii plus 0.1 Å, and hollows of different stacking aren't told apart. Wavenumbers are with the slab held still, so by the reduced mass the stretch of a bond to one of its atoms is too low, by up to about half where that atom is much the lighter. The layer is held still too, so the stretch of a heavy atom's bond to one of its light atoms can be several times too low. The layer's copies are spectators, and whatever the equation names is added to them. Every structure has that same count, which stay whole on the slab but are arranged anew, and its energy is taken against the layer alone, as its own search arranged it, which needn't be the lowest way. What is added can squeeze the spectators into the rest of a small cell, which can cost more than on a wide face at this coverage. Only a metal atom that is added, bare or in a complex, may bond to spectators, and not if one of its ligands is their like. Any other bond to one counts as another species, and so as another step. Whether such a layer would form, or last at a process's temperature, isn't tested here. Each reactant and product is at its lowest found, in a cell of its own with the whole layer. But RuCl2(CO)3* was sought by landing the free molecule, so a lower form may lie behind a barrier. A path may pass through such a form, and the values still count from the given one.", "the_layer_alone_in_rev-vdW-DF2": {"copies_by_their_bonds": {"N to 3 Ru": 8}}, "search": "The learned potential PET-MAD began 18 scans and 40 guesses with the bonds half made, tried tops in 80 further arrangements of the spectators, and refined the lowest. DFT tried 3 of its lowest paths, and a lower one may exist. Moves between sites, of the spectators too, are taken to be faster than the step.", "known_errors": ["Against 15 barriers of small molecules on Ru, Rh, Ir and NiAl, derived from measurements (three are those of functionals that match molecular beams, one of them RPBE), the mean absolute error was 0.41 eV (46% of the mean size) in rev-vdW-DF2, 0.50 (55%) in r²SCAN+rVV10, 0.35 (39%) in optB88-vdW and 0.16 (18%) in RPBE. On average rev-vdW-DF2 put the 7 from the gas 0.56 eV (77%) too low, the 5 splittings on the surface 0.29 eV (31%) too low and the 3 recombinations 0.28 eV (22%) too high. In rev-vdW-DF2, 29 differences between them of over 0.2 eV (0.87 on average) were 58% off, and 86% had the right sign. So rev-vdW-DF2 missed our pass mark (0.2 eV and 25%, with differences under 50% off and 85% right in sign). RPBE met it. Trends between faces are barely tested. No measured case had a halogen, a precursor or a large ligand, or was on Mo or a silicide.", "In all 26 whole reactions that were checked against tabulated enthalpies (of metal halides, carbonyls and RuO₄), all four methods put the way from the gaseous precursor to the film too far uphill, by a mean 1.6 to 1.9 eV a molecule (47% to 57% of the mean size). Their spread doesn't show this error, and how it's shared among the steps is unknown.", "That check is of clean faces. Among spectators only two values were checked, water's binding among O on Ru and CO's barrier to burning among O on Rh (with 0.44 of a layer, against the measured 0.5), and the mean absolute error was 0.18 eV (20% of the mean size) in rev-vdW-DF2, 0.33 (37%) in r²SCAN+rVV10, 0.18 (21%) in optB88-vdW and 0.27 (30%) in RPBE. These are too few for a pass.", "A lower arrangement may exist. A fragment that is no step's reactant has seldom had such a start.", "Of 161 random states and tops on covered faces, a search twice as long from another seed found one lower by over 0.1 eV for 29 (18%), by 1.12 eV at most, and only a higher one for 25. It found one for 1 of the 2 that had none.", "In 14 random cases with no spin in the narrower cells, VASP's r²SCAN+rVV10 gave the saddles' heights over their two ends within 0.008 eV of this program's on average (1.0% of their mean size), and 0.04 eV at worst."], "outcome": "The top is a saddle that was converged on DFT's forces, with a negative curvature along its mode. DFT relaxations from its two sides gave the structures before and after it. Those could stop at 0.05 eV/Å, so either may be a shelf and no true minimum.", "top_above_the_reactants_eV": {"covered": {"rev-vdW-DF2": 0.71, "r²SCAN+rVV10": 0.77, "optB88-vdW": 0.66, "RPBE": 0.5, "range": "0.27 eV, 41% of their mean size (0.11 eV without RPBE)"}, "clean": {"rev-vdW-DF2": 0.03, "r²SCAN+rVV10": 0.02, "optB88-vdW": 0.03, "RPBE": 0.01}}, "top_above_the_free_molecule_eV": {"covered": {"rev-vdW-DF2": -2.71, "r²SCAN+rVV10": -3.29, "optB88-vdW": -2.68, "RPBE": 0.05, "range": "3.34 eV, 153% of their mean size (0.61 eV without RPBE)", "signs": "differ, but only by RPBE's"}, "clean": {"rev-vdW-DF2": -4.81, "r²SCAN+rVV10": -5.35, "optB88-vdW": -4.71, "RPBE": -2.68}}, "rise_of_the_top_from_the_clean_face_eV": {"rev-vdW-DF2": 2.09, "r²SCAN+rVV10": 2.06, "optB88-vdW": 2.04, "RPBE": 2.74, "range": "0.70 eV, 31% of their mean size (0.05 eV without RPBE)", "signs": "agree"}, "entrance": "PET-MAD pressed the molecule through the layer onto the slab and lifted it off in several ways, and DFT relaxed only the highest point of the lowest one or two, with the height of its centre held and springs that keep its bonds from stretching far, which can raise it. A point whose layer then moved by over 0.8 Å is passed over, so the easiest way in may be lower. It lay 4.0 Å from the slab, and at -0.78 eV against the free molecule in rev-vdW-DF2. So no clear barrier over the gas was seen, but the potential may hide one further in.", "rates": {"about": "By transition-state theory, at kT/h over the highest in free energy of the top and the two sides, with no tunnelling, diffusion or count of equivalent paths. Where two fragments meet, a constant is per site, and is to be multiplied by both coverages. The adsorbate's atoms vibrate harmonically on a rigid slab, with imaginary modes and those under 50 cm⁻¹ raised to that, which understates the entropy of what is loosely bound. They leave out the layer's own vibrations and the entropy of its arrangements. The products apart have no energy here, so no rise to them is counted.", "°C": [200, 300, 400], "forward": {"rev-vdW-DF2_zero_point_change_to_the_top_eV": -0.01, "rev-vdW-DF2_prefactor_over_the_top_at_300_°C_per_s": "1.1e+13", "log10_rate_constant_per_s": {"rev-vdW-DF2": [5.5, 6.8, 7.8], "r²SCAN+rVV10": [4.9, 6.4, 7.4], "optB88-vdW": [6.1, 7.3, 8.2], "RPBE": [7.7, 8.7, 9.4], "range": [2.8, 2.3, 2.0], "range_without_RPBE": [1.2, 0.9, 0.8]}}, "from_the_gas": {"about": "Of an ideal gas that is trapped at every collision, and then either leaves or takes this step, on 15 sites a nm². It assumes a free way to where the path begins, which may be a ready hole in the layer, so the real chance may be orders of magnitude lower.", "collisions_per_site_and_s_at_10_Pa": [5000.0, 4600.0, 4200.0], "log10_chance_per_collision_if_the_way_in_is_free": {"rev-vdW-DF2": [0.0, 0.0, 0.0], "r²SCAN+rVV10": [0.0, 0.0, 0.0], "optB88-vdW": [0.0, 0.0, 0.0], "RPBE": [-7.1, -6.9, -6.7], "range": [7.1, 6.9, 6.7], "range_without_RPBE": [0.0, 0.0, 0.0]}}}, "in_rev-vdW-DF2": {"apart": {"RuCl2(CO)3*": "Ru to 3 Ru; C to 1 Ru (×2); Cl to 2 Ru (×2)"}, "along_the_path": {"before": {"eV_against_the_top_on_the_structures_mesh": -0.26, "parting_Ru1–Cl9_Å": 2.79, "bonded": "Ru to 3 Ru; C to 1 Ru (×2); Cl to 1 Ru; Cl to 2 Ru"}, "top": {"eV_against_the_top_on_the_structures_mesh": 0.0, "parting_Ru1–Cl9_Å": 3.23, "bonded": "Ru to 3 Ru; C to 1 Ru; Cl to 1 Ru; Cl to 2 Ru"}, "after": {"eV_against_the_top_on_the_structures_mesh": -0.03, "parting_Ru1–Cl9_Å": 3.63, "bonded": "Ru to 3 Ru; C to 1 Ru; Cl to 1 Ru; Cl to 2 Ru"}}, "at_the_top": {"bonds_to_the_slab_Å": {"Ru1–Ru(s)": [2.75, 2.75, 2.85], "C6–Ru(s)": [2.07], "Cl8–Ru(s)": [2.51], "Cl9–Ru(s)": [2.48, 2.49]}, "own_bonds_Å": {"Ru1–C2": 1.84, "C2–O3": 1.17, "Ru1–C4": 1.91, "C4–O5": 1.16, "Ru1–C6": 2.01, "C6–O7": 1.2, "Ru1–Cl8": 2.51}, "bader_charge_e": -1.23, "bader_charges_e": {"Ru1": 0.65, "C2": 0.87, "O3": -1.14, "C4": 0.92, "O5": -1.11, "C6": 0.69, "O7": -1.14, "Cl8": -0.49, "Cl9": -0.48}, "work_function_eV": {"the_layer_alone": 3.14, "with_it": 4.5}, "wavenumbers_cm-1": "58i 50 52 71 77 91 97 109 127 151 174 180 203 224 251 310 387 410 419 432 457 487 537 567 1686 1873 1972", "to_the_nearest_spectators_Å": ["O7–H(l) 2.17", "O3–H(l) 2.19", "O3–H(l) 2.44"], "structure_Å": "Ru1 0.00 0.00 2.23; C2 1.29 1.20 2.76; O3 1.97 1.96 3.33; C4 -0.64 -0.34 4.00; O5 -1.03 -0.46 5.08; C6 -1.32 1.50 2.05; O7 -1.80 2.27 2.84; Cl8 1.66 -1.89 2.26; Cl9 -2.03 -2.50 2.11; Ru(s) 1.29 0.95 -0.13; Ru(s) -1.30 1.05 0.04; Ru(s) 0.00 -1.30 -0.20; Ru(s) 2.61 -1.38 -0.01; Ru(s) -1.34 -3.66 0.02; Ru(s) -2.65 -1.37 -0.03; H(l) -3.89 2.45 2.29; H(l) 3.85 2.48 2.33; H(l) 1.34 4.04 2.21"}}, "doubts": ["Some of these results are doubtful; see the notes after them."], "notes_on_the_results": {"doubts": ["In rev-vdW-DF2 1 of 5 starts of RuCl2(CO)3* on the clean face didn't stay as they were. The lowest of those became RuCl(CO)3* + Cl*, 0.22 eV below the given state, which may be short-lived.", "On PET-MAD 61 of 112 starts of RuCl2(CO)3* on the clean face broke up, so it may split as it lands. Its state is only the lowest that stayed whole."]}, "run_times": ["a search for a fragment's layers with the learned potential PET-MAD (104 atoms): 1,012 s on 16 vCPUs (AMD EPYC).", "anneals by molecular dynamics, and relaxations with a learned potential, and not DFT (80 atoms): 94 s on one shared H100.", "relaxations with a learned potential, and not DFT (80 atoms): 1 s on one shared H100.", "rev-vdW-DF2 relaxation of a slab in our DFT code, 5 runs (80 atoms): 38 to 83 s each on 16 vCPUs (AMD EPYC, Intel Xeon).", "rev-vdW-DF2 single point on a slab in our DFT code, with a search for lower electronic states, 4 runs (80 to 89 atoms): 22 to 274 s each on 16 vCPUs (AMD EPYC).", "a search for a fragment's poses with the learned potential PET-MAD (73 atoms): 841 s on 16 vCPUs (AMD EPYC).", "a search for a step's saddles with the learned potential PET-MAD, 2 runs (73 to 89 atoms): 535 to 2,444 s each on 16 vCPUs (AMD EPYC).", "a search for a fragment's poses among spectators with the learned potential PET-MAD (89 atoms): 792 s on 16 vCPUs (AMD EPYC).", "rev-vdW-DF2 search for a saddle and its ends in our DFT code, with the learned potential PET-MAD choosing the steps, 3 runs (89 atoms): 295 to 900 s each on 16 vCPUs (AMD EPYC, Intel Xeon).", "r²SCAN+rVV10 single point on a slab in our DFT code, with a search for lower electronic states, 2 runs (80 to 89 atoms): 111 to 175 s each on 16 vCPUs (AMD EPYC).", "optB88-vdW single point on a slab in our DFT code, with a search for lower electronic states, 2 runs (80 to 89 atoms): 38 to 77 s each on 16 vCPUs (AMD EPYC).", "RPBE single point on a slab in our DFT code, with a search for lower electronic states, 2 runs (80 to 89 atoms): 38 to 63 s each on 16 vCPUs (AMD EPYC).", "rev-vdW-DF2 force constants of an adsorbate by finite differences in our DFT code, 2 runs (89 atoms): 501 to 1,609 s each on 16 vCPUs (Intel Xeon)."]}